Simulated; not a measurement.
{"formula": "RhPt2Ag", "space_group": "P4/mmm", "property": "electric field gradients and quadrupole couplings", "method": {"name": "r²SCAN", "program": "dft", "known_error": "These runs use the DFT code's usual PAW data, as the ground state did."}, "notes": ["The gradients are for atoms at rest. Vzz is the tensor's principal value of largest size.", "Spin–orbit coupling is left out, which can move the gradients at and beside Pt. In our tests it moved some heavy elements' by next to nothing, and Bi's in Bi₂Se₃ by over half.", "We haven't compared a gradient at Pt with measurement, so the known error doesn't cover it.", "The gradients are those of the magnetic state, whose order, uneven filling of the orbitals or slight distortion can give a site a gradient or an asymmetry that the structure's symmetry forbids. Where it makes a site's atoms differ, the largest is given.", "The remaining notes are on the crystal's structure and ground state.", "The magnetic orders were compared without spin–orbit coupling, which is strong on Rh, and can change which is lowest.", "r²SCAN can give a metal moments that are too large, or that the real one lacks, and can choose the wrong order."], "caution": "Some of these results are doubtful; see the notes after them.", "structure": {"cell": {"a": 2.766, "c": 8.071}, "sites": [["Rh", "1a", 0, 0, 0], ["Pt", "2h", 0.5, 0.5, 0.2358], ["Ag", "1b", 0, 0, 0.5]], "relaxed_in": "r²SCAN", "starting_structure": "a calculated one from the Alexandria database"}, "values": {"sites": {"Rh": {"Vzz_1e21_V_per_m2": -3.15, "asymmetry": 0.0}, "Pt": {"Vzz_1e21_V_per_m2": 2.1, "asymmetry": 0.0, "Vzz_axis": "along c"}, "Ag": {"Vzz_1e21_V_per_m2": -1.62, "asymmetry": 0.0}}}, "ground_state": {"method": "r²SCAN", "program": "dft", "energy_above_hull_meV_per_atom": 45, "magnetic_order": "ferromagnetic"}, "notes_on_the_results": {"notes": ["By Löwdin's projections in the DFT code, Pt's d orbitals hold 9.01 electrons, and dxy + dx²−y² − (dxz + dyz)/2 − dz² is −0.09, with z along the axis of Vzz. These counts move charge from anions to cations, so they compare only between sites with like neighbours, and to about 0.03 electron. A positive imbalance makes Vzz more positive, but uneven p orbitals, which aren't counted, often outweigh it.", "The gradient at Pt is what is left of large parts that cancel.", "At Rh and Ag, a coarser mesh of k-points may change the gradient by up to a quarter, or by 0.04 × 10²¹ V/m² where it is small.", "The remaining notes are on the crystal's structure and ground state.", "Spin–orbit coupling takes the ground state's density of states at the Fermi level from 0.78 to 0.96 per eV per atom. So large a change may come from a sharp peak, and is then unreliable."]}, "run_times": {"this_property": ["r²SCAN single point with electric field gradients (4 atoms, 16,000 k-points, spin-polarised): 52 s on 16 vCPUs (Intel Xeon).", "r²SCAN single point with electric field gradients on a coarser k-mesh as a check (4 atoms, 6,174 k-points, spin-polarised): 82 s on 4 vCPUs (Intel Xeon).", "r²SCAN single point (4 atoms, 4,624 k-points, spin-polarised): 37 s on 16 vCPUs (Intel Xeon).", "Together these used 29 vCPU-minutes."]}}